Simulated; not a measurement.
{"formula": "Ba2CuF6", "space_group": "I4/mmm", "property": "vacancy", "of": {"defect": "Cu vacancy", "charge": 0}, "method": {"name": "r²SCAN supercell, relaxed in a fixed cell", "program": "dft", "known_error": "In 25 pure metals the vacancy's energy was 0.3 eV from the measured one on average and up to 1.1 eV off, and five vacancies other than O's in compounds with a gap were 0.2 to 1.1 eV too low; no alloy or metallic compound was checked, and of magnetic compounds only two oxides, whose O vacancies were 0.3 and 0.9 eV too high."}, "notes": ["Only the neutral defect was calculated, though in a crystal with a gap a charged one may cost less.", "The remaining notes are on the crystal's structure and ground state.", "A measured crystal that otherwise matches it is reported with a distortion to a lower symmetry, which the calculated one lacks.", "A real form can lie above another if it is made at high pressure or temperature. DFT can also misrank two forms, as r²SCAN puts rutile above anatase, and hcp Co above bcc.", "r²SCAN can choose the wrong magnetic order, or give one to a crystal that really has none."], "caution": "The crystal's structure or ground state is in some doubt; see the notes after the results.", "values": {"formation_energy_with_its_atom_put_in_its_element_eV": null, "element_as": null, "change_of_net_moment_muB": null}, "structure": {"cell": {"a": 4.181, "c": 15.354}, "sites": [["Ba", "4e", 0, 0, 0.352], ["Cu", "2a", 0, 0, 0], ["F", "4c", 0, 0.5, 0], ["F", "4d", 0, 0.5, 0.25], ["F", "4e", 0, 0, 0.1206]], "relaxed_in": "r²SCAN", "starting_structure": "a calculated one from the Materials Project"}, "ground_state": {"method": "r²SCAN", "program": "dft", "energy_above_hull_meV_per_atom": 12, "magnetic_order": "antiferromagnetic"}, "notes_on_the_results": {"notes": ["Its energy isn't settled. The crystal itself has a lower form, into which the defect lets it relax. With the atom put back, the supercell of 72 atoms relaxes to 9 meV per atom under the crystal, or 0.67 eV in all. There F has moved furthest, by 0.47 Å, and to within 0.1 Å the space group is Cmce. The electrons or holes that it frees crowd the bands of so small a supercell, which can make its energy far too high. In a supercell of 72 atoms that repeats every 10.1 Å, the calculation gave 1.53 eV for the vacancy, against fcc Cu (space group Fm-3m). That is after 1.64 eV was taken off, by an estimate, for electrons or holes that crowd the bands. The vacancy is set against the supercell relaxed without it, which lies 0.67 eV under the undistorted crystal. The cell's net moment changed by 2.57 μB. A lone vacancy's energy in this crystal may be very different, so nothing here counts as a value. A learned potential (PET-OMat) finds the crystal itself ready to distort, as DFT does, so DFT started from the undistorted crystal. There was no general search for other minima, and one may be lower. Four further starting structures for DFT had a new bond between two of the vacancy's anions. Those gave no clearly lower form.", "The remaining notes are on the crystal's structure and ground state.", "The crystal lies 12 meV per atom above another structure of this formula, a measured one (COD 7221242) in space group Cmce.", "Without a U, the gap in r²SCAN of a compound with moments on an open d shell can be several times too narrow."]}, "run_times": {"this_property": ["The learned potential PET-OMat, relaxations of a supercell with a vacancy (71 atoms, 1 defect position): 39 s on 16 vCPUs (Intel Xeon).", "r²SCAN relaxation in a fixed cell, 6 runs (12 k-points, spin-polarised): from 88 s (72 atoms, 6 steps) to 7.5 min (71 atoms, 11 steps) on 16 vCPUs (Intel Xeon), summing to 24 min.", "r²SCAN single point, 9 runs (spin-polarised): from 32 s (18 atoms, 48 k-points) to 3.4 min (72 atoms, 48 k-points) on 16 vCPUs (Intel Xeon), summing to 16 min.", "Together these used 11 vCPU-hours.", "Its runs, timed or not, include those on the perfect crystal, but not any shared ones behind its element's energy."]}}